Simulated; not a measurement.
{"formula": "WSi2", "space_group": "P6_222", "property": "point defect", "of": {"defect": "As on Si's site"}, "method": {"name": "HSE06 supercell at one k-point, with the atoms held where r²SCAN left them after a search in PBEsol, and corrected for its size", "program": "VASP 6.6.1, with our DFT code for the band gap and the permittivities, and pydefect 0.10.1 for the correction", "known_error": "Twenty donors' levels were 0.13 eV from measured ones on average, but the eight deeper than 0.1 eV were 0.3 off and the worst 1.2."}, "notes": ["Charges from +1 to −1 were calculated, in a supercell of 72 atoms whose images lie 10.3 Å apart. There, at one mean-value k-point, away from Γ, VASP relaxed eight defect structures with PBEsol, and then, with r²SCAN, the best at each charge that the defect held. A relaxation stops, often at its first step in the second functional, once it is predicted to gain under 4 meV more in the first or 8 meV in the second, and that gain is counted. One that runs out of steps may have up to 50 meV left. The size correction (after Kumagai and Oba) uses a static permittivity of 48 to 52 by axis.", "A DX centre isn't ruled out, since the search has missed that deep state of charge −1 in other such donors. Only the nearest neighbours are listed, so longer bonds may be left out.", "A shallow level's depth isn't the hybrid's own, since the model takes its mass and permittivity from the study in r²SCAN.", "The remaining notes are on the crystal's structure and ground state.", "A real form can lie above another if it is made at high pressure or temperature. DFT can also misrank two forms, as r²SCAN puts rutile above anatase, and hcp Co above bcc.", "In an intermetallic compound, boride, carbide or silicide of a transition metal, the gap in r²SCAN can be too wide as well as too narrow."], "structure": {"cell": {"a": 4.58, "c": 6.609}, "sites": [["W", "3c", 0.5, 0, 0], ["Si", "6i", 0.1636, 0.3272, 0]], "relaxed_in": "r²SCAN", "starting_structure": "a calculated one from the Materials Project"}, "values": {"host_band_gap_eV": 0.44, "stable_charges": [1, 0], "transition_levels": [{"charges": "+1/0", "above_valence_band_eV": 0.44, "below_conduction_band_eV": 0.0, "kind": "shallow donor"}]}, "ground_state": {"method": "r²SCAN", "program": "our DFT code", "energy_above_hull_meV_per_atom": 72, "magnetic_order": "none"}, "notes_on_the_results": {"notes": ["VASP then ran HSE06 on three of the defect's structures and on the perfect cell, with the atoms held. Those are the states that were stable in r²SCAN or might become so, and the hybrid hasn't tested any other charge. The valence-band top is the perfect cell's highest level, moved by r²SCAN's step from its k-point to the true top, and the gap of 0.4 eV is HSE06's by our DFT code. These values leave out spin–orbit coupling, which narrows the ground state's gap by 0.02 eV.", "As the Fermi level rises through the gap, the defect's charge goes from +1 to 0. (+1/0) is shallow: no deeper state of its electron was found, and a hydrogen-like model with a calculated band mass of 0.38 free-electron masses binds it by under 0.01 eV. No negative state was found to be stable in the gap (though the crossing (+1/−1) lies only 0.08 eV inside the conduction band).", "Counting from the valence-band top, the study from r²SCAN's energies, in the same gap, has (+1/0) shallow, under 0.01 eV from the conduction-band bottom by a hydrogen-like model.", "At a charge of +1, it has 5 W at 2.57 to 2.68 Å and 5 Si at 2.62 to 2.74 Å, where Si had 5 Si at 2.56 to 2.67 Å and 5 W at 2.58 to 2.67 Å.", "The remaining notes are on the crystal's structure and ground state.", "The crystal lies 72 meV per atom above another structure of this formula, a measured one (COD 1532195) in space group I4/mmm."]}, "run_times": {"this_property": ["Our DFT code, r²SCAN single point (9 atoms, 100 k-points): 5 s on 4 vCPUs (AMD EPYC).", "Our DFT code, HSE06 single point with band energies (9 atoms, 144 k-points, bands at 3 k-points): 39 s on 16 vCPUs (AMD EPYC).", "Our DFT code, r²SCAN single point with band energies (9 atoms, 245 k-points, bands at 4 k-points): 7 s on 4 vCPUs (AMD EPYC).", "Our DFT code, r²SCAN DFPT Γ-point phonons, permittivity and Born charges with their ground state (9 atoms, 245 k-points, 700-point k-mesh for the density and further k-points of its own for the field's response): 25 s on 16 vCPUs (AMD EPYC).", "pydefect, finite-size charge corrections, 10 runs: 2 to 3 s each on 4 vCPUs, summing to 21 s.", "Its runs, timed or not, include those on the perfect crystal, and the semilocal search for the defect's structures."]}}